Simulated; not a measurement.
{"formula": "Hf3Zr2In3", "space_group": "Pmmm", "property": "plasma frequency and Fermi velocity", "method": {"name": "r²SCAN", "program": "The DFT code and BoltzTraP2 26.3.1", "known_error": "In our tests on 28 metals, its plasma frequencies missed the measured ones by 13% in the median and were mostly too high, most of all in the magnets Fe and FeSn, at 1.7 and 2.6 times the measured."}, "notes": ["BoltzTraP2 interpolated the bands from 1331 irreducible k-points. The sums over the Fermi surface are at 300 K, without spin–orbit coupling. The plasma frequency is Drude's, unscreened. All electrons are taken to have one mean free path λ, which isn't calculated. Correlations that make electrons heavier are left out."], "structure": {"cell": {"a": 4.382, "b": 4.383, "c": 9.098}, "sites": [["Hf", "1a", 0, 0, 0], ["Hf", "2r", 0, 0.5, 0.2475], ["Zr", "2s", 0.5, 0, 0.2503], ["In", "1c", 0, 0, 0.5], ["In", "1f", 0.5, 0.5, 0], ["In", "1h", 0.5, 0.5, 0.5]], "relaxed_in": "r²SCAN", "starting_structure": "a calculated one from the Alexandria database"}, "values": {"plasma_frequency_eV": 3.24, "rms_fermi_velocity_1e5_m_per_s": 3.38, "resistivity_times_mean_free_path_1e-16_ohm_m2": 17.1, "lowest_plasma_frequency_eV": 2.58, "highest_plasma_frequency_eV": 3.74, "resistivity_times_mean_free_path_along_best_axis_1e-16_ohm_m2": 13.5, "resistivity_times_mean_free_path_along_worst_axis_1e-16_ohm_m2": 24.3}, "ground_state": {"method": "r²SCAN", "program": "dft", "energy_above_hull_meV_per_atom": 28, "magnetic_order": "none"}, "notes_on_the_results": {"notes": ["The plasma frequency is 3.74 eV along a, 3.28 along b and 2.58 along c, with a root mean square of 3.24. On their own k-mesh, these sums have 0.77 states per eV and atom at the Fermi level.", "The resistivity times λ is 13.5 × 10⁻¹⁶ Ω m² along a, 16.5 along b and 24.3 along c, with a harmonic mean of 17.1."]}, "run_times": {"this_property": ["r²SCAN single point with band energies (8 atoms, 294 k-points, bands at 92 k-points): 21 s on 4 vCPUs (AMD EPYC).", "r²SCAN single point with band energies, 6 runs (8 atoms, 294 k-points): from 11 s (bands at 216 k-points) to 31 s (bands at 1,331 k-points) on 16 vCPUs (AMD EPYC), summing to 1.9 min.", "BoltzTraP2, band interpolation and Boltzmann transport, 4 runs (8 atoms, 7 bands): from 3 s (92 irreducible k-points) to 12 s (1,331 irreducible k-points) on 4 vCPUs (AMD EPYC), summing to 23 s.", "Together these used 34 vCPU-minutes."]}}